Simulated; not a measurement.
{"formula": "K3Ta2AsSe11", "space_group": "Cc", "property": "relaxed structure and ground state", "method": {"name": "optB88-vdW", "program": "VASP 6.6.1", "in_general": "The crystal is relaxed with density functional theory in VASP, a plane-wave PAW code, using optB88-vdW, a nonlocal van der Waals functional, with spin. DFT starts from a learned potential's guess (PET-MAD or PET-OMat) where that lies near the starting structure, and from the starting structure too where the guess goes far. A few collinear magnetic orders are tried wherever a moment survives, and the relaxation keeps the starting symmetry unless such an order lowers it. All this is at 0 K, for perfectly ordered crystals, without zero-point energy, spin–orbit coupling or a Hubbard U. VASP gives the energies, forces and stresses, and our own optimiser moves the atoms and the cell, with the stress corrected for the finite cutoff."}, "values": {"volume_Å3_per_atom": 27.99, "density_g_per_cm3": 4.96, "formation_energy_eV_per_atom": -0.759, "band_gap_eV": 1.08, "least_direct_gap_eV": 1.15, "magnetic_order": "none"}, "structure": {"cell": {"a": 14.983, "b": 12.969, "c": 9.956, "beta": 100.31}, "sites": [["K", "4a", 0, 0.0697, 0], ["K", "4a", 0.1191, 0.4166, 0.7547], ["K", "4a", 0.2426, 0.0739, 0.6611], ["Ta", "4a", 0.1994, 0.228, 0.27], ["Ta", "4a", 0.3835, 0.2932, 0.0834], ["As", "4a", 0.4621, 0.1515, 0.8089], ["Se", "4a", 0.0382, 0.1711, 0.6695], ["Se", "4a", 0.0865, 0.3134, 0.0717], ["Se", "4a", 0.1186, 0.3506, 0.4262], ["Se", "4a", 0.1259, 0.0762, 0.3282], ["Se", "4a", 0.2048, 0.2017, 0.0073], ["Se", "4a", 0.299, 0.4674, 0.0236], ["Se", "4a", 0.3085, 0.4053, 0.2529], ["Se", "4a", 0.3317, 0.2469, 0.4837], ["Se", "4a", 0.3692, 0.1539, 0.2891], ["Se", "4a", 0.3926, 0.3194, 0.8227], ["Se", "4a", 0.3917, 0.093, 0.0053]], "relaxed_in": "optB88-vdW", "starting_structure": "a measured one from the Crystallography Open Database", "before_relaxation": {"space_group": "Cc", "cell": {"a": 14.924, "b": 12.938, "c": 9.943, "beta": 100.32}, "sites": [["K", "4a", 0, 0.0675, 0], ["K", "4a", 0.1196, 0.4193, 0.7515], ["K", "4a", 0.2468, 0.0768, 0.6657], ["Ta", "4a", 0.2014, 0.2274, 0.272], ["Ta", "4a", 0.3861, 0.2904, 0.0871], ["As", "4a", 0.4651, 0.1494, 0.818], ["Se", "4a", 0.0383, 0.1704, 0.6733], ["Se", "4a", 0.0902, 0.3098, 0.0718], ["Se", "4a", 0.1208, 0.3481, 0.4265], ["Se", "4a", 0.1297, 0.0765, 0.3289], ["Se", "4a", 0.2062, 0.2015, 0.0126], ["Se", "4a", 0.3006, 0.4625, 0.0241], ["Se", "4a", 0.3089, 0.4046, 0.2488], ["Se", "4a", 0.3337, 0.2471, 0.4821], ["Se", "4a", 0.3703, 0.1554, 0.2944], ["Se", "4a", 0.3952, 0.3136, 0.828], ["Se", "4a", 0.4006, 0.0925, 0.0125]]}}, "measured": ["Measured at an unlisted temperature: a = 14.924 Å, b = 12.938 Å, c = 9.943 Å and β = 100.32° (Do and Kanatzidis, Journal of Alloys and Compounds 381, 41, 2004; COD 1536479). The relaxed volume is 0.8% larger. In the measured cell, the relaxed fractional coordinates put every atom within 0.11 Å of its measured place. One Se atom's nearest Se in the measured crystal lies at 2.38 Å, and in the relaxed one those two lie 2.46 Å apart. Either the calculation or the measurement may be at fault, since published coordinates are often much less sure than the cell."], "notes_on_the_results": {"notes": ["Relaxed K₃Ta₂AsSe₁₁: space group Cc, 34 atoms in the primitive cell, 27.99 Å³ per atom, 4.96 g/cm³", "Neighbours: K1 has 11 Se at 3.34 to 4.10 Å [1 more Se at 4.43 Å]. K2 has 10 Se at 3.38 to 3.94 Å and 1 As at 3.95 Å [2 more Se at 4.13 to 4.22 Å]. K3 has 10 Se at 3.26 to 4.06 Å and 1 As at 3.50 Å [2 more Se at 4.50 to 4.57 Å]. Ta1 and Ta2 have 7 Se at 2.37 to 2.90 Å [distorted TaSe₇ pentagonal bipyramid]. As has 3 Se (2 at 2.43 and 1 at 2.50 Å) and 2 K at 3.50 and 3.95 Å. Se1 and Se4 have 1 Ta at 2.37 to 2.38 Å and 4 K at 3.26 to 3.68 Å. Se2 has 1 Se at 2.46 Å, 1 Ta at 2.61 Å (Se–Se–Ta 63°) and 3 K (1 at 3.44, 1 at 3.54 and 1 at 3.94 Å). Se3 has 1 As at 2.43 Å, 1 Ta at 2.66 Å (As–Se–Ta 102°) and 2 K at 3.38 and 3.47 Å. Se5 has 1 Se at 2.46 Å, 2 Ta at 2.65 and 2.90 Å and 4 K at 3.50 to 3.96 Å. Se6 and Se8 have 1 Se at 2.40 to 2.43 Å, 1 Ta at 2.61 to 2.65 Å (Se–Se–Ta 63 to 64°) and 2 K at 3.28 to 3.50 Å. Se7 and Se9 have 1 Se at 2.40 to 2.43 Å, 2 Ta at 2.63 to 2.84 Å and 2 K at 3.44 to 3.93 Å. Se10 has 1 As at 2.43 Å, 1 Ta at 2.65 Å (As–Se–Ta 92°) and 4 K at 3.90 to 4.22 Å. Se11 has 1 As at 2.50 Å, 1 Ta at 2.72 Å (As–Se–Ta 89°) and 3 K (1 at 3.65, 1 at 3.75 and 1 at 3.84 Å). The shortest Ta–Ta distance is 3.69 Å.", "Formation energy: −0.759 eV per atom, from bcc K (space group Im-3m), bcc Ta (space group Im-3m), grey As (space group R-3m) and trigonal Se (space group P3_121).", "Magnetism: no moments survive from a start with parallel spins.", "Band gap (optB88-vdW): 1.08 eV, indirect, from a point near k = (0, 0.6, 0) to a point near k = (0.83, 0, −0.58). The least direct gap is 1.15 eV, at a point near k = (0.73, 0.2, 0.38). Here k is in the reciprocal axes of the conventional cell."]}, "run_times": {"this_calculation": ["The learned potential PET-MAD, first guess at the structure, which DFT may not use (34 atoms): 11 s on 4 vCPUs (Intel Xeon).", "VASP, optB88-vdW single point, 2 runs (34 atoms): 15 min (9 k-points, spin-polarised, light settings) and 30 min (24 k-points) on 32 vCPUs (AMD EPYC).", "The learned potential PET-OMat, finite-difference Hessian to precondition DFT's relaxation (34 atoms): 14 s on 4 vCPUs (Intel Xeon).", "VASP, optB88-vdW relaxation (34 atoms, 9 k-points, 5 steps): 28 min on 32 vCPUs (AMD EPYC).", "VASP, optB88-vdW single point with band energies (34 atoms, 12 k-points, bands at 183 k-points): 33 min on 32 vCPUs (Intel Xeon).", "Together these used 56 vCPU-hours."]}}